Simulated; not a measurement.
{"formula": "C20H12Br2N2", "space_group": "P-1", "property": "spin–orbit splittings at the band edges", "method": {"name": "r²SCAN with spin–orbit coupling", "program": "dft", "known_error": "In our tests on 11 semiconductors with no atom heavier than tellurium, r²SCAN's split-off energies were typically 5% under the measured ones (in Carrier and Wei, arXiv:cond-mat/0403409), while its gaps are usually too narrow, and its spin splittings have had only one test against measurement (Sakano et al., arXiv:1205.3005)."}, "notes": ["The bands, and so the gap, were made self-consistent with spin–orbit coupling, with no atom moved.", "The crystal has an inversion, which with time reversal keeps every level twofold, so no band's spins are split.", "Coordinates of k are in the reciprocal axes of the conventional cell.", "The remaining notes are on the crystal's structure and ground state.", "In a crystal of molecules, the gap in r²SCAN+rVV10 was typically 35 to 45% narrower than by G₀W₀ in our tests."], "values": {"r²SCAN_gap_without_the_coupling_eV": 2.62, "r²SCAN_gap_with_the_coupling_eV": 2.62, "valence_top_at": "Γ", "conduction_bottom_at": "near k = (0.48, −0.21, 0.08)", "valence_spin_splitting_meV": 0, "valence_spin_splitting_coefficient_α_eV_Å": 0, "conduction_spin_splitting_meV": 0, "conduction_spin_splitting_coefficient_α_eV_Å": 0}, "structure": {"cell": {"a": 5.957, "b": 11.793, "c": 11.83, "alpha": 104.98, "beta": 90.37, "gamma": 98.18}, "sites": [["C", "2i", -0.0045, 0.3576, 0.1544], ["C", "2i", 0.0239, 0.5244, 0.8275], ["C", "2i", 0.0364, 0.2094, 0.5429], ["C", "2i", 0.0692, 0.3121, 0.5045], ["C", "2i", 0.0957, 0.6704, 0.5698], ["C", "2i", 0.1384, 0.564, 0.2443], ["C", "2i", 0.1541, 0.8757, 0.4927], ["C", "2i", 0.1798, 0.3247, 0.2073], ["C", "2i", 0.2414, 0.9665, 0.1863], ["C", "2i", 0.2666, 0.8483, 0.1399], ["C", "2i", 0.2885, 0.7553, 0.6089], ["C", "2i", 0.3172, 0.5344, 0.2987], ["C", "2i", 0.3145, 0.8582, 0.5697], ["C", "2i", 0.3416, 0.4142, 0.2813], ["C", "2i", 0.3442, 0.0888, 0.9022], ["C", "2i", 0.3704, 0.9713, 0.8529], ["C", "2i", 0.385, 0.1824, 0.2335], ["C", "2i", 0.422, 0.0573, 0.1912], ["C", "2i", 0.4654, 0.7284, 0.6821], ["C", "2i", 0.4746, 0.8224, 0.0962], ["H", "2i", 0.0776, 0.5892, 0.5978], ["H", "2i", 0.1265, 0.7116, 0.9014], ["H", "2i", 0.1202, 0.6564, 0.2575], ["H", "2i", 0.0802, 0.9887, 0.2204], ["H", "2i", 0.1647, 0.4985, 0.8684], ["H", "2i", 0.1262, 0.7782, 0.1373], ["H", "2i", 0.1785, 0.954, 0.4599], ["H", "2i", 0.2168, 0.3792, 0.5342], ["H", "2i", 0.1866, 0.1109, 0.9407], ["H", "2i", 0.228, 0.9021, 0.851], ["H", "2i", 0.4403, 0.6016, 0.3556], ["H", "2i", 0.4637, 0.9246, 0.5963], ["N", "2i", 0.2075, 0.2093, 0.1843], ["N", "2i", 0.4871, 0.6153, 0.6623], ["Br", "2i", 0.2471, 0.1882, 0.6545], ["Br", "2i", 0.4836, 0.3384, 0.9657]], "relaxed_in": "r²SCAN+rVV10", "starting_structure": "a measured one from the Crystallography Open Database"}, "ground_state": {"method": "r²SCAN+rVV10", "program": "dft", "energy_above_hull_meV_per_atom": 293, "magnetic_order": "none"}, "notes_on_the_results": {"notes": ["Without the coupling, neither edge is a threefold level that lies clear of the other bands, so no split-off energy is given.", "The remaining notes are on the crystal's structure and ground state.", "Its volume ends 8% smaller than in the measured structure from which it began. The calculation leaves out thermal and zero-point expansion."]}, "run_times": {"this_property": ["r²SCAN single point, 2 runs (72 atoms): 21 s (16 k-points) and 58 s (60 k-points) on 16 vCPUs (Intel Xeon).", "r²SCAN single point with band energies, 2 runs (72 atoms, 16 k-points): 24 s (bands at 86 k-points) and 30 s (bands at 30 k-points) on 16 vCPUs.", "r²SCAN+SOC single point with band energies (72 atoms, 16 k-points, with a search for the band edges over many further k-points): 74 s on 16 vCPUs (Intel Xeon).", "Together these used 55 vCPU-minutes."]}}